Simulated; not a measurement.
{"material": "amorphous Ge₀.₅Ta₀.₅O₁.₃₇N₀.₅₉ on 4H-SiC", "family": "amorphous insulators on GaN and silicon carbide", "design": {"channel": "4H-SiC", "host": "Ta", "guest": "Ge", "share": 0.5, "nitrogen": 0.3}, "what": "one periodic stack of amorphous Ge₀.₅Ta₀.₅O₁.₃₇N₀.₅₉ and 4H-SiC(0001), with two interfaces", "formula": "Ta17C120Ge17H24N23O54Si120", "method": "Quenched from the melt with the learned potential PET-MAD, and partly relaxed in r²SCAN with the channel's inner planes held. The barriers use this stack's line-up, HSE06 edges for the channel, and dielectric-dependent PBE0 edges for the vibrating glass. The channel is two mirrored halves, whose backs are capped with hydrogen and face each other across a gap.", "check_against_measurements": {"summary": "Barriers for holes were compared with 18 photoemission values from three groups, mostly of simple oxides on GaN. A change of insulator within one group's values was 0.63 eV off, against 1.03 eV for predicting no change, but among the metal oxides alone it was hardly better than predicting no change. Barriers for electrons failed the same check (1.6 eV off, no better than no change), and oxynitrides, the interface's own dipole and the other properties are unchecked.", "properties": {"barrier for holes": {"bar": "missed, with an error in a change of 0.63 eV, where 0.5 was allowed and predicting no change gives 1.03", "least_change_taken_as_resolved": "0.65 eV"}}, "failed": {"barrier for electrons": "an error in a change of 1.63 eV, against a bar of 0.50 and 1.60 for predicting no change"}}, "known_limit": "Against 12 measured cases on GaN and SiC, ten of this method's conduction edges were within about 0.8 eV, as often high as low. MgO's was about 3 eV too low, and that of an oxide of Al and Ti 1.5 eV too high. So a change in the barrier for electrons between insulators was no better than predicting none.", "caveats": ["By our own rule, a cell is partly crystallised if its cations' strongest Bragg peak is over half a perfect crystal's. Glassy ones have 0.15 to 0.4 of it, and some lie between.", "The hybrid's gaps of these glasses can miss those of real films by about 2 eV either way. Silica's is 9.9 eV against a measured 8.9 (Afanas'ev and Stesmans, 2000), and MgO's barriers on GaN are 2.3 eV for holes and 0.1 for electrons, against a measured 1.2 and 2.8 (Supardan and colleagues, 2019)."], "quench_ps": 13.8, "partly_crystallised": false, "strongest_bragg_peak_of_the_cations": 0.237, "barriers_ev": {"electrons": 0.248, "holes": 1.169}, "r2scan_gap_at_one_k_point_ev": 2.095, "largest_force_left_ev_angstrom": 0.092, "structure_from_learned_potential": {"lattice_angstrom": [[9.228, 5.328, 0.0], [-9.228, 5.328, 0.0], [0.0, 0.0, 45.416]], "sites_fractional": [["Si", 0.0012, 0.5006, 0.6032], ["Si", 0.1628, 0.8335, 0.6069], ["Si", 0.997, 0.0019, 0.6012], ["Si", 0.1648, 0.3379, 0.6009], ["Si", 0.334, 0.6679, 0.603], ["Si", 0.3356, 0.1728, 0.6036], ["Si", 0.4982, 0.4989, 0.6036], ["Si", 0.664, 0.8348, 0.6026], ["Si", 0.4982, 0.0049, 0.6038], ["Si", 0.6699, 0.3387, 0.6029], ["Si", 0.8352, 0.6721, 0.6036], ["Si", 0.8286, 0.1677, 0.6044], ["C", 0.1677, 0.6701, 0.5908], ["C", 0.3288, 0.0009, 0.5912], ["C", 0.1672, 0.1698, 0.59], ["C", 0.335, 0.5031, 0.5886], ["C", 0.4982, 0.8366, 0.5901], ["C", 0.5008, 0.3365, 0.5891], ["C", 0.665, 0.6668, 0.59], ["C", 0.8295, 0.002, 0.589], ["C", 0.6653, 0.1686, 0.5892], ["C", 0.8371, 0.506, 0.59], ["C", 0.0016, 0.8358, 0.5895], ["C", 0.9954, 0.3326, 0.589], ["Si", 0.1669, 0.6678, 0.5485], ["Si", 0.332, 0.9998, 0.5488], ["Si", 0.1672, 0.1671, 0.5479], ["Si", 0.334, 0.5009, 0.5475], ["Si", 0.4997, 0.8341, 0.5481], ["Si", 0.5001, 0.3339, 0.5479], ["Si", 0.6663, 0.6663, 0.5481], ["Si", 0.8321, 0.0004, 0.5477], ["Si", 0.6665, 0.1668, 0.5481], ["Si", 0.8341, 0.5012, 0.5482], ["Si", 0.0008, 0.8333, 0.5481], ["Si", 0.9984, 0.3329, 0.5477], ["C", 0.1667, 0.5, 0.5342], ["C", 0.3333, 0.8333, 0.5342], ["C", 0.1667, 1.0, 0.5342], ["C", 0.3333, 0.3333, 0.5342], ["C", 0.5, 0.6667, 0.5342], ["C", 0.5, 0.1667, 0.5342], ["C", 0.6667, 0.5, 0.5342], ["C", 0.8333, 0.8333, 0.5342], ["C", 0.6667, 1.0, 0.5342], ["C", 0.8333, 0.3333, 0.5342], ["C", 0.0, 0.6667, 0.5342], ["C", 0.0, 0.1667, 0.5342], ["Si", 0.1667, 0.5, 0.4925], ["Si", 0.3333, 0.8333, 0.4925], ["Si", 0.1667, 1.0, 0.4925], ["Si", 0.3333, 0.3333, 0.4925], ["Si", 0.5, 0.6667, 0.4925], ["Si", 0.5, 0.1667, 0.4925], ["Si", 0.6667, 0.5, 0.4925], ["Si", 0.8333, 0.8333, 0.4925], ["Si", 0.6667, 1.0, 0.4925], ["Si", 0.8333, 0.3333, 0.4925], ["Si", 0.0, 0.6667, 0.4925], ["Si", 0.0, 0.1667, 0.4925], ["C", 0.1667, 0.6667, 0.4786], ["C", 0.3333, 0.0, 0.4786], ["C", 0.1667, 0.1667, 0.4786], ["C", 0.3333, 0.5, 0.4786], ["C", 0.5, 0.8333, 0.4786], ["C", 0.5, 0.3333, 0.4786], ["C", 0.6667, 0.6667, 0.4786], ["C", 0.8333, 0.0, 0.4786], ["C", 0.6667, 0.1667, 0.4786], ["C", 0.8333, 0.5, 0.4786], ["C", 0.0, 0.8333, 0.4786], ["C", 0.0, 0.3333, 0.4786], ["Si", 0.1667, 0.6667, 0.4371], ["Si", 0.3333, 0.0, 0.4371], ["Si", 0.1667, 0.1667, 0.4371], ["Si", 0.3333, 0.5, 0.4371], ["Si", 0.5, 0.8333, 0.4371], ["Si", 0.5, 0.3333, 0.4371], ["Si", 0.6667, 0.6667, 0.4371], ["Si", 0.8333, 0.0, 0.4371], ["Si", 0.6667, 0.1667, 0.4371], ["Si", 0.8333, 0.5, 0.4371], ["Si", 0.0, 0.8333, 0.4371], ["Si", 0.0, 0.3333, 0.4371], ["C", 1.0, 0.5, 0.4233], ["C", 0.1667, 0.8333, 0.4233], ["C", 0.0, 0.0, 0.4233], ["C", 0.1667, 0.3333, 0.4233], ["C", 0.3333, 0.6667, 0.4233], ["C", 0.3333, 0.1667, 0.4233], ["C", 0.5, 0.5, 0.4233], ["C", 0.6667, 0.8333, 0.4233], ["C", 0.5, 1.0, 0.4233], ["C", 0.6667, 0.3333, 0.4233], ["C", 0.8333, 0.6667, 0.4233], ["C", 0.8333, 0.1667, 0.4233], ["Si", 1.0, 0.5, 0.3816], ["Si", 0.1667, 0.8333, 0.3816], ["Si", 0.0, 0.0, 0.3816], ["Si", 0.1667, 0.3333, 0.3816], ["Si", 0.3333, 0.6667, 0.3816], ["Si", 0.3333, 0.1667, 0.3816], ["Si", 0.5, 0.5, 0.3816], ["Si", 0.6667, 0.8333, 0.3816], ["Si", 0.5, 1.0, 0.3816], ["Si", 0.6667, 0.3333, 0.3816], ["Si", 0.8333, 0.6667, 0.3816], ["Si", 0.8333, 0.1667, 0.3816], ["C", 0.1667, 0.6667, 0.3678], ["C", 0.3333, 0.0, 0.3678], ["C", 0.1667, 0.1667, 0.3678], ["C", 0.3333, 0.5, 0.3678], ["C", 0.5, 0.8333, 0.3678], ["C", 0.5, 0.3333, 0.3678], ["C", 0.6667, 0.6667, 0.3678], ["C", 0.8333, 0.0, 0.3678], ["C", 0.6667, 0.1667, 0.3678], ["C", 0.8333, 0.5, 0.3678], ["C", 0.0, 0.8333, 0.3678], ["C", 0.0, 0.3333, 0.3678], ["H", 0.1667, 0.6667, 0.3442], ["H", 0.3333, 0.0, 0.3442], ["H", 0.1667, 0.1667, 0.3442], ["H", 0.3333, 0.5, 0.3442], ["H", 0.5, 0.8333, 0.3442], ["H", 0.5, 0.3333, 0.3442], ["H", 0.6667, 0.6667, 0.3442], ["H", 0.8333, 0.0, 0.3442], ["H", 0.6667, 0.1667, 0.3442], ["H", 0.8333, 0.5, 0.3442], ["H", 0.0, 0.8333, 0.3442], ["H", 0.0, 0.3333, 0.3442], ["Si", 0.0016, 0.5034, 0.0006], ["Si", 0.1663, 0.8381, 0.0], ["Si", 0.9986, 0.9983, 0.9996], ["Si", 0.1677, 0.3344, 0.0006], ["Si", 0.3297, 0.6704, 0.9998], ["Si", 0.3287, 0.1657, 0.999], ["Si", 0.4979, 0.5052, 0.9995], ["Si", 0.6644, 0.8359, 0.9973], ["Si", 0.5006, 0.0057, 0.9993], ["Si", 0.6654, 0.3343, 0.0021], ["Si", 0.8318, 0.6668, 0.0008], ["Si", 0.8322, 0.1667, 0.0004], ["C", 0.1658, 0.6703, 0.0143], ["C", 0.3336, 0.0033, 0.0139], ["C", 0.1645, 0.1664, 0.014], ["C", 0.3322, 0.504, 0.0139], ["C", 0.499, 0.8364, 0.0127], ["C", 0.4966, 0.3355, 0.0129], ["C", 0.6651, 0.6699, 0.013], ["C", 0.8316, 0.9989, 0.013], ["C", 0.6667, 0.1686, 0.0147], ["C", 0.833, 0.5003, 0.0148], ["C", 0.9984, 0.8334, 0.0143], ["C", 0.0002, 0.3348, 0.0133], ["Si", 0.1667, 0.6676, 0.0556], ["Si", 0.3335, 0.0006, 0.0552], ["Si", 0.1663, 0.1663, 0.0553], ["Si", 0.3334, 0.501, 0.0554], ["Si", 0.5, 0.834, 0.0548], ["Si", 0.4989, 0.3336, 0.0551], ["Si", 0.6662, 0.6677, 0.055], ["Si", 0.8327, 0.9991, 0.0549], ["Si", 0.6665, 0.1667, 0.0558], ["Si", 0.8336, 0.5001, 0.0559], ["Si", 0.9998, 0.8334, 0.0555], ["Si", 0.0, 0.3334, 0.0553], ["C", 0.1667, 0.5, 0.0692], ["C", 0.3333, 0.8333, 0.0692], ["C", 0.1667, 1.0, 0.0692], ["C", 0.3333, 0.3333, 0.0692], ["C", 0.5, 0.6667, 0.0692], ["C", 0.5, 0.1667, 0.0692], ["C", 0.6667, 0.5, 0.0692], ["C", 0.8333, 0.8333, 0.0692], ["C", 0.6667, 1.0, 0.0692], ["C", 0.8333, 0.3333, 0.0692], ["C", 0.0, 0.6667, 0.0692], ["C", 0.0, 0.1667, 0.0692], ["Si", 0.1667, 0.5, 0.1109], ["Si", 0.3333, 0.8333, 0.1109], ["Si", 0.1667, 1.0, 0.1109], ["Si", 0.3333, 0.3333, 0.1109], ["Si", 0.5, 0.6667, 0.1109], ["Si", 0.5, 0.1667, 0.1109], ["Si", 0.6667, 0.5, 0.1109], ["Si", 0.8333, 0.8333, 0.1109], ["Si", 0.6667, 1.0, 0.1109], ["Si", 0.8333, 0.3333, 0.1109], ["Si", 0.0, 0.6667, 0.1109], ["Si", 0.0, 0.1667, 0.1109], ["C", 0.1667, 0.6667, 0.1248], ["C", 0.3333, 0.0, 0.1248], ["C", 0.1667, 0.1667, 0.1248], ["C", 0.3333, 0.5, 0.1248], ["C", 0.5, 0.8333, 0.1248], ["C", 0.5, 0.3333, 0.1248], ["C", 0.6667, 0.6667, 0.1248], ["C", 0.8333, 0.0, 0.1248], ["C", 0.6667, 0.1667, 0.1248], ["C", 0.8333, 0.5, 0.1248], ["C", 0.0, 0.8333, 0.1248], ["C", 0.0, 0.3333, 0.1248], ["Si", 0.1667, 0.6667, 0.1663], ["Si", 0.3333, 0.0, 0.1663], ["Si", 0.1667, 0.1667, 0.1663], ["Si", 0.3333, 0.5, 0.1663], ["Si", 0.5, 0.8333, 0.1663], ["Si", 0.5, 0.3333, 0.1663], ["Si", 0.6667, 0.6667, 0.1663], ["Si", 0.8333, 0.0, 0.1663], ["Si", 0.6667, 0.1667, 0.1663], ["Si", 0.8333, 0.5, 0.1663], ["Si", 0.0, 0.8333, 0.1663], ["Si", 0.0, 0.3333, 0.1663], ["C", 1.0, 0.5, 0.1801], ["C", 0.1667, 0.8333, 0.1801], ["C", 0.0, 0.0, 0.1801], ["C", 0.1667, 0.3333, 0.1801], ["C", 0.3333, 0.6667, 0.1801], ["C", 0.3333, 0.1667, 0.1801], ["C", 0.5, 0.5, 0.1801], ["C", 0.6667, 0.8333, 0.1801], ["C", 0.5, 1.0, 0.1801], ["C", 0.6667, 0.3333, 0.1801], ["C", 0.8333, 0.6667, 0.1801], ["C", 0.8333, 0.1667, 0.1801], ["Si", 1.0, 0.5, 0.2218], ["Si", 0.1667, 0.8333, 0.2218], ["Si", 0.0, 0.0, 0.2218], ["Si", 0.1667, 0.3333, 0.2218], ["Si", 0.3333, 0.6667, 0.2218], ["Si", 0.3333, 0.1667, 0.2218], ["Si", 0.5, 0.5, 0.2218], ["Si", 0.6667, 0.8333, 0.2218], ["Si", 0.5, 1.0, 0.2218], ["Si", 0.6667, 0.3333, 0.2218], ["Si", 0.8333, 0.6667, 0.2218], ["Si", 0.8333, 0.1667, 0.2218], ["C", 0.1667, 0.6667, 0.2356], ["C", 0.3333, 0.0, 0.2356], ["C", 0.1667, 0.1667, 0.2356], ["C", 0.3333, 0.5, 0.2356], ["C", 0.5, 0.8333, 0.2356], ["C", 0.5, 0.3333, 0.2356], ["C", 0.6667, 0.6667, 0.2356], ["C", 0.8333, 0.0, 0.2356], ["C", 0.6667, 0.1667, 0.2356], ["C", 0.8333, 0.5, 0.2356], ["C", 0.0, 0.8333, 0.2356], ["C", 0.0, 0.3333, 0.2356], ["H", 0.1667, 0.6667, 0.2592], ["H", 0.3333, 0.0, 0.2592], ["H", 0.1667, 0.1667, 0.2592], ["H", 0.3333, 0.5, 0.2592], ["H", 0.5, 0.8333, 0.2592], ["H", 0.5, 0.3333, 0.2592], ["H", 0.6667, 0.6667, 0.2592], ["H", 0.8333, 0.0, 0.2592], ["H", 0.6667, 0.1667, 0.2592], ["H", 0.8333, 0.5, 0.2592], ["H", 0.0, 0.8333, 0.2592], ["H", 0.0, 0.3333, 0.2592], ["N", 0.3226, 0.1576, 0.9608], ["N", 0.6695, 0.4511, 0.8621], ["N", 0.6896, 0.7539, 0.8522], ["Ge", 0.521, 0.769, 0.7353], ["Ta", 0.5425, 0.1947, 0.6621], ["Ta", 0.7406, 0.6266, 0.7248], ["O", 0.8922, 0.6293, 0.6978], ["N", 0.3325, 0.4737, 0.8483], ["Ge", 0.8351, 0.5001, 0.9497], ["Ge", 0.5551, 0.6734, 0.9379], ["Ta", 0.8329, 0.8496, 0.6621], ["O", 0.4925, 0.7794, 0.6974], ["N", 0.168, 0.8415, 0.9621], ["O", 0.174, 0.6828, 0.9078], ["O", 0.4853, 0.495, 0.6408], ["N", 0.95, 0.6513, 0.8606], ["O", 0.9819, 0.323, 0.6892], ["O", 0.0187, 0.4972, 0.6392], ["O", 0.6659, 0.6553, 0.912], ["Ta", 0.2824, 0.8812, 0.7577], ["Ta", 0.4292, 0.9156, 0.8799], ["O", 0.8548, 0.6567, 0.8015], ["N", 0.6725, 0.3432, 0.6398], ["Ge", 0.2876, 0.5332, 0.8826], ["Ge", 0.0928, 0.7724, 0.8844], ["Ge", 0.8148, 0.1629, 0.6797], ["O", 0.821, 0.166, 0.6403], ["O", 0.3124, 0.6714, 0.9635], ["O", 0.8803, 0.7747, 0.7478], ["O", 0.8223, 0.1529, 0.9649], ["N", 0.1402, 0.2411, 0.7987], ["O", 0.3885, 0.5556, 0.9168], ["Ta", 0.7567, 0.6296, 0.8375], ["Ta", 0.7041, 0.0336, 0.9326], ["Ge", 0.1653, 0.6827, 0.9469], ["O", 0.1676, 0.3585, 0.6361], ["N", 0.7925, 0.1063, 0.8113], ["O", 0.1692, 0.2003, 0.675], ["Ta", 0.082, 0.7536, 0.6851], ["O", 0.5335, 0.815, 0.8039], ["Ge", 0.7325, 0.1896, 0.8406], ["O", 0.0033, 0.9875, 0.9639], ["O", 0.5706, 0.5537, 0.8139], ["O", 0.1496, 0.8218, 0.6436], ["O", 0.5724, 0.6386, 0.7399], ["O", 0.3651, 0.7615, 0.7508], ["N", 0.4735, 0.2844, 0.6931], ["Ta", 0.4982, 0.6698, 0.6656], ["O", 0.6774, 0.6818, 0.6869], ["N", 0.0467, 0.1659, 0.8521], ["O", 0.8574, 0.0923, 0.9054], ["Ta", 0.4703, 0.1929, 0.806], ["N", 0.6541, 0.8197, 0.641], ["N", 0.8808, 0.318, 0.8642], ["N", 0.8518, 0.0198, 0.69], ["O", 0.3572, 0.1929, 0.6401], ["O", 0.2465, 0.8751, 0.8628], ["O", 0.0472, 0.861, 0.9107], ["O", 0.8208, 0.6459, 0.965], ["Ge", 0.6308, 0.4828, 0.9003], ["N", 0.6648, 0.1807, 0.6947], ["O", 0.5417, 0.8833, 0.9107], ["N", 0.4278, 0.003, 0.7909], ["O", 0.3405, 0.2018, 0.8332], ["Ta", 0.2817, 0.3235, 0.9312], ["Ge", 0.8479, 0.4671, 0.875], ["O", 0.9718, 0.9907, 0.6364], ["N", 0.1481, 0.3702, 0.9016], ["O", 0.3759, 0.0202, 0.9101], ["Ta", 0.6207, 0.0063, 0.7851], ["Ta", 0.4894, 0.1749, 0.9344], ["O", 0.0114, 0.906, 0.689], ["O", 0.4005, 0.0562, 0.7338], ["O", 0.1822, 0.3358, 0.9649], ["O", 0.1602, 0.137, 0.9178], ["Ge", 0.0403, 0.0841, 0.6992], ["N", 0.4279, 0.2686, 0.7714], ["N", 0.7957, 0.4806, 0.9124], ["O", 0.8441, 0.7, 0.6394], ["O", 0.1581, 0.9935, 0.7703], ["O", 0.5176, 0.0323, 0.9637], ["O", 0.1784, 0.8377, 0.719], ["O", 0.6622, 0.1778, 0.7589], ["O", 0.4934, 0.0186, 0.6397], ["Ge", 0.9597, 0.0986, 0.8158], ["O", 0.109, 0.7551, 0.7779], ["O", 0.6595, 0.9302, 0.7507], ["N", 0.4686, 0.3325, 0.9154], ["O", 0.4882, 0.5144, 0.9631], ["Ge", 0.3553, 0.321, 0.6711], ["O", 0.3442, 0.6594, 0.6398], ["Ta", 0.5125, 0.6739, 0.8324], ["Ge", 0.137, 0.9813, 0.941], ["Ge", 0.2313, 0.2872, 0.8365], ["O", 0.6683, 0.2819, 0.8163], ["O", 0.3302, 0.4789, 0.683], ["Ge", 0.985, 0.2357, 0.8827], ["O", 0.1166, 0.1762, 0.7322], ["O", 0.388, 0.7151, 0.8658], ["O", 0.9256, 0.9284, 0.8028], ["O", 0.6593, 0.1756, 0.919], ["O", 0.6724, 0.3432, 0.9653], ["O", 0.1645, 0.6306, 0.6868], ["N", 0.6546, 0.8407, 0.959], ["Ge", 0.9769, 0.8144, 0.7824], ["Ta", 0.2234, 0.1902, 0.7665], ["N", 0.004, 0.5171, 0.9622], ["Ta", 0.5753, 0.2304, 0.7286], ["Ta", 0.1334, 0.4613, 0.6669], ["N", 0.5636, 0.0497, 0.8547], ["O", 0.6857, 0.4436, 0.7374]]}, "structure_after_r2scan": {"lattice_angstrom": [[9.228, 5.328, 0.0], [-9.228, 5.328, 0.0], [0.0, 0.0, 45.416]], "sites_fractional": [["Si", 0.0026, 0.4981, 0.6035], ["Si", 0.1642, 0.8316, 0.6068], ["Si", 0.9982, 0.9995, 0.6015], ["Si", 0.1661, 0.335, 0.6009], ["Si", 0.3353, 0.6654, 0.6031], ["Si", 0.3366, 0.1724, 0.604], ["Si", 0.5016, 0.4997, 0.6027], ["Si", 0.666, 0.8331, 0.6027], ["Si", 0.4991, 0.0032, 0.6038], ["Si", 0.6701, 0.3364, 0.6033], ["Si", 0.8362, 0.6697, 0.6031], ["Si", 0.8303, 0.1655, 0.6043], ["C", 0.1688, 0.6681, 0.591], ["C", 0.33, 0.0002, 0.5914], ["C", 0.1678, 0.1674, 0.59], ["C", 0.3353, 0.501, 0.5886], ["C", 0.4994, 0.8351, 0.5903], ["C", 0.5018, 0.3349, 0.5892], ["C", 0.6678, 0.6669, 0.5893], ["C", 0.8314, 0.0007, 0.5892], ["C", 0.6665, 0.1669, 0.5895], ["C", 0.8379, 0.5032, 0.5902], ["C", 0.0031, 0.8343, 0.5895], ["C", 0.9969, 0.3309, 0.5891], ["Si", 0.1671, 0.6674, 0.5486], ["Si", 0.332, 0.9998, 0.5488], ["Si", 0.1673, 0.1665, 0.5479], ["Si", 0.334, 0.5005, 0.5475], ["Si", 0.4999, 0.8338, 0.5482], ["Si", 0.5002, 0.3334, 0.5479], ["Si", 0.6669, 0.6666, 0.5479], ["Si", 0.8323, 0.0001, 0.5478], ["Si", 0.6667, 0.1665, 0.5482], ["Si", 0.8343, 0.5006, 0.5483], ["Si", 0.0011, 0.8332, 0.5481], ["Si", 0.9985, 0.3325, 0.5478], ["C", 0.1667, 0.5, 0.5342], ["C", 0.3333, 0.8333, 0.5342], ["C", 0.1667, 1.0, 0.5342], ["C", 0.3333, 0.3333, 0.5342], ["C", 0.5, 0.6667, 0.5342], ["C", 0.5, 0.1667, 0.5342], ["C", 0.6667, 0.5, 0.5342], ["C", 0.8333, 0.8333, 0.5342], ["C", 0.6667, 1.0, 0.5342], ["C", 0.8333, 0.3333, 0.5342], ["C", 0.0, 0.6667, 0.5342], ["C", 0.0, 0.1667, 0.5342], ["Si", 0.1667, 0.5, 0.4925], ["Si", 0.3333, 0.8333, 0.4925], ["Si", 0.1667, 1.0, 0.4925], ["Si", 0.3333, 0.3333, 0.4925], ["Si", 0.5, 0.6667, 0.4925], ["Si", 0.5, 0.1667, 0.4925], ["Si", 0.6667, 0.5, 0.4925], ["Si", 0.8333, 0.8333, 0.4925], ["Si", 0.6667, 1.0, 0.4925], ["Si", 0.8333, 0.3333, 0.4925], ["Si", 0.0, 0.6667, 0.4925], ["Si", 0.0, 0.1667, 0.4925], ["C", 0.1667, 0.6667, 0.4786], ["C", 0.3333, 0.0, 0.4786], ["C", 0.1667, 0.1667, 0.4786], ["C", 0.3333, 0.5, 0.4786], ["C", 0.5, 0.8333, 0.4786], ["C", 0.5, 0.3333, 0.4786], ["C", 0.6667, 0.6667, 0.4786], ["C", 0.8333, 0.0, 0.4786], ["C", 0.6667, 0.1667, 0.4786], ["C", 0.8333, 0.5, 0.4786], ["C", 0.0, 0.8333, 0.4786], ["C", 0.0, 0.3333, 0.4786], ["Si", 0.1667, 0.6667, 0.4371], ["Si", 0.3333, 0.0, 0.4371], ["Si", 0.1667, 0.1667, 0.4371], ["Si", 0.3333, 0.5, 0.4371], ["Si", 0.5, 0.8333, 0.4371], ["Si", 0.5, 0.3333, 0.4371], ["Si", 0.6667, 0.6667, 0.4371], ["Si", 0.8333, 0.0, 0.4371], ["Si", 0.6667, 0.1667, 0.4371], ["Si", 0.8333, 0.5, 0.4371], ["Si", 0.0, 0.8333, 0.4371], ["Si", 0.0, 0.3333, 0.4371], ["C", 1.0, 0.5, 0.4233], ["C", 0.1667, 0.8333, 0.4233], ["C", 0.0, 0.0, 0.4233], ["C", 0.1667, 0.3333, 0.4233], ["C", 0.3333, 0.6667, 0.4233], ["C", 0.3333, 0.1667, 0.4233], ["C", 0.5, 0.5, 0.4233], ["C", 0.6667, 0.8333, 0.4233], ["C", 0.5, 1.0, 0.4233], ["C", 0.6667, 0.3333, 0.4233], ["C", 0.8333, 0.6667, 0.4233], ["C", 0.8333, 0.1667, 0.4233], ["Si", 1.0, 0.5, 0.3816], ["Si", 0.1667, 0.8333, 0.3816], ["Si", 0.0, 0.0, 0.3816], ["Si", 0.1667, 0.3333, 0.3816], ["Si", 0.3333, 0.6667, 0.3816], ["Si", 0.3333, 0.1667, 0.3816], ["Si", 0.5, 0.5, 0.3816], ["Si", 0.6667, 0.8333, 0.3816], ["Si", 0.5, 1.0, 0.3816], ["Si", 0.6667, 0.3333, 0.3816], ["Si", 0.8333, 0.6667, 0.3816], ["Si", 0.8333, 0.1667, 0.3816], ["C", 0.1667, 0.6667, 0.3678], ["C", 0.3333, 0.0, 0.3678], ["C", 0.1667, 0.1667, 0.3678], ["C", 0.3333, 0.5, 0.3678], ["C", 0.5, 0.8333, 0.3678], ["C", 0.5, 0.3333, 0.3678], ["C", 0.6667, 0.6667, 0.3678], ["C", 0.8333, 0.0, 0.3678], ["C", 0.6667, 0.1667, 0.3678], ["C", 0.8333, 0.5, 0.3678], ["C", 0.0, 0.8333, 0.3678], ["C", 0.0, 0.3333, 0.3678], ["H", 0.1667, 0.6667, 0.3442], ["H", 0.3333, 0.0, 0.3442], ["H", 0.1667, 0.1667, 0.3442], ["H", 0.3333, 0.5, 0.3442], ["H", 0.5, 0.8333, 0.3442], ["H", 0.5, 0.3333, 0.3442], ["H", 0.6667, 0.6667, 0.3442], ["H", 0.8333, 0.0, 0.3442], ["H", 0.6667, 0.1667, 0.3442], ["H", 0.8333, 0.5, 0.3442], ["H", 0.0, 0.8333, 0.3442], ["H", 0.0, 0.3333, 0.3442], ["Si", 0.0016, 0.4999, 0.0008], ["Si", 0.1663, 0.8353, 0.0], ["Si", 0.9989, 0.9956, 0.9996], ["Si", 0.1685, 0.3312, 0.0005], ["Si", 0.33, 0.6671, 1.0], ["Si", 0.3305, 0.1634, 0.9992], ["Si", 0.4984, 0.5007, 0.0001], ["Si", 0.6641, 0.8314, 0.9974], ["Si", 0.5009, 0.0018, 0.9995], ["Si", 0.6654, 0.331, 0.002], ["Si", 0.8315, 0.6631, 0.0005], ["Si", 0.8321, 0.1629, 0.0005], ["C", 0.1659, 0.6676, 0.0143], ["C", 0.3339, 0.0002, 0.0138], ["C", 0.1651, 0.1636, 0.0139], ["C", 0.3328, 0.5012, 0.0138], ["C", 0.4993, 0.8332, 0.0127], ["C", 0.4976, 0.3327, 0.0132], ["C", 0.6656, 0.6666, 0.013], ["C", 0.8318, 0.996, 0.013], ["C", 0.6669, 0.1658, 0.0145], ["C", 0.8329, 0.4974, 0.0146], ["C", 0.998, 0.8304, 0.0141], ["C", 0.0004, 0.3315, 0.0131], ["Si", 0.1666, 0.6672, 0.0556], ["Si", 0.3334, 0.0001, 0.0552], ["Si", 0.1663, 0.1657, 0.0552], ["Si", 0.3333, 0.5005, 0.0554], ["Si", 0.5, 0.8334, 0.0548], ["Si", 0.499, 0.333, 0.0552], ["Si", 0.6664, 0.6672, 0.055], ["Si", 0.8327, 0.9985, 0.0549], ["Si", 0.6666, 0.1662, 0.0557], ["Si", 0.8335, 0.4996, 0.0558], ["Si", 0.9996, 0.8328, 0.0554], ["Si", 0.0, 0.3328, 0.0552], ["C", 0.1667, 0.5, 0.0692], ["C", 0.3333, 0.8333, 0.0692], ["C", 0.1667, 1.0, 0.0692], ["C", 0.3333, 0.3333, 0.0692], ["C", 0.5, 0.6667, 0.0692], ["C", 0.5, 0.1667, 0.0692], ["C", 0.6667, 0.5, 0.0692], ["C", 0.8333, 0.8333, 0.0692], ["C", 0.6667, 1.0, 0.0692], ["C", 0.8333, 0.3333, 0.0692], ["C", 0.0, 0.6667, 0.0692], ["C", 0.0, 0.1667, 0.0692], ["Si", 0.1667, 0.5, 0.1109], ["Si", 0.3333, 0.8333, 0.1109], ["Si", 0.1667, 1.0, 0.1109], ["Si", 0.3333, 0.3333, 0.1109], ["Si", 0.5, 0.6667, 0.1109], ["Si", 0.5, 0.1667, 0.1109], ["Si", 0.6667, 0.5, 0.1109], ["Si", 0.8333, 0.8333, 0.1109], ["Si", 0.6667, 1.0, 0.1109], ["Si", 0.8333, 0.3333, 0.1109], ["Si", 0.0, 0.6667, 0.1109], ["Si", 0.0, 0.1667, 0.1109], ["C", 0.1667, 0.6667, 0.1248], ["C", 0.3333, 0.0, 0.1248], ["C", 0.1667, 0.1667, 0.1248], ["C", 0.3333, 0.5, 0.1248], ["C", 0.5, 0.8333, 0.1248], ["C", 0.5, 0.3333, 0.1248], ["C", 0.6667, 0.6667, 0.1248], ["C", 0.8333, 0.0, 0.1248], ["C", 0.6667, 0.1667, 0.1248], ["C", 0.8333, 0.5, 0.1248], ["C", 0.0, 0.8333, 0.1248], ["C", 0.0, 0.3333, 0.1248], ["Si", 0.1667, 0.6667, 0.1663], ["Si", 0.3333, 0.0, 0.1663], ["Si", 0.1667, 0.1667, 0.1663], ["Si", 0.3333, 0.5, 0.1663], ["Si", 0.5, 0.8333, 0.1663], ["Si", 0.5, 0.3333, 0.1663], ["Si", 0.6667, 0.6667, 0.1663], ["Si", 0.8333, 0.0, 0.1663], ["Si", 0.6667, 0.1667, 0.1663], ["Si", 0.8333, 0.5, 0.1663], ["Si", 0.0, 0.8333, 0.1663], ["Si", 0.0, 0.3333, 0.1663], ["C", 1.0, 0.5, 0.1801], ["C", 0.1667, 0.8333, 0.1801], ["C", 0.0, 0.0, 0.1801], ["C", 0.1667, 0.3333, 0.1801], ["C", 0.3333, 0.6667, 0.1801], ["C", 0.3333, 0.1667, 0.1801], ["C", 0.5, 0.5, 0.1801], ["C", 0.6667, 0.8333, 0.1801], ["C", 0.5, 1.0, 0.1801], ["C", 0.6667, 0.3333, 0.1801], ["C", 0.8333, 0.6667, 0.1801], ["C", 0.8333, 0.1667, 0.1801], ["Si", 1.0, 0.5, 0.2218], ["Si", 0.1667, 0.8333, 0.2218], ["Si", 0.0, 0.0, 0.2218], ["Si", 0.1667, 0.3333, 0.2218], ["Si", 0.3333, 0.6667, 0.2218], ["Si", 0.3333, 0.1667, 0.2218], ["Si", 0.5, 0.5, 0.2218], ["Si", 0.6667, 0.8333, 0.2218], ["Si", 0.5, 1.0, 0.2218], ["Si", 0.6667, 0.3333, 0.2218], ["Si", 0.8333, 0.6667, 0.2218], ["Si", 0.8333, 0.1667, 0.2218], ["C", 0.1667, 0.6667, 0.2356], ["C", 0.3333, 0.0, 0.2356], ["C", 0.1667, 0.1667, 0.2356], ["C", 0.3333, 0.5, 0.2356], ["C", 0.5, 0.8333, 0.2356], ["C", 0.5, 0.3333, 0.2356], ["C", 0.6667, 0.6667, 0.2356], ["C", 0.8333, 0.0, 0.2356], ["C", 0.6667, 0.1667, 0.2356], ["C", 0.8333, 0.5, 0.2356], ["C", 0.0, 0.8333, 0.2356], ["C", 0.0, 0.3333, 0.2356], ["H", 0.1667, 0.6667, 0.2592], ["H", 0.3333, 0.0, 0.2592], ["H", 0.1667, 0.1667, 0.2592], ["H", 0.3333, 0.5, 0.2592], ["H", 0.5, 0.8333, 0.2592], ["H", 0.5, 0.3333, 0.2592], ["H", 0.6667, 0.6667, 0.2592], ["H", 0.8333, 0.0, 0.2592], ["H", 0.6667, 0.1667, 0.2592], ["H", 0.8333, 0.5, 0.2592], ["H", 0.0, 0.8333, 0.2592], ["H", 0.0, 0.3333, 0.2592], ["N", 0.3281, 0.1554, 0.9608], ["N", 0.6741, 0.431, 0.8614], ["N", 0.6935, 0.73, 0.8523], ["Ge", 0.5249, 0.7468, 0.7354], ["Ta", 0.5445, 0.1884, 0.6626], ["Ta", 0.7456, 0.6095, 0.7244], ["O", 0.8974, 0.6128, 0.6973], ["N", 0.3427, 0.4507, 0.8494], ["Ge", 0.8347, 0.4933, 0.9496], ["Ge", 0.5617, 0.6614, 0.9383], ["Ta", 0.8346, 0.8411, 0.662], ["O", 0.493, 0.7589, 0.6981], ["N", 0.168, 0.8374, 0.9618], ["O", 0.1731, 0.6742, 0.9083], ["O", 0.4992, 0.5036, 0.6391], ["N", 0.9541, 0.6337, 0.8606], ["O", 0.9827, 0.3145, 0.6894], ["O", 0.0204, 0.4908, 0.6395], ["O", 0.6685, 0.6421, 0.9115], ["Ta", 0.2877, 0.8584, 0.7573], ["Ta", 0.43, 0.9004, 0.879], ["O", 0.8598, 0.6271, 0.8006], ["N", 0.67, 0.3377, 0.6403], ["Ge", 0.2959, 0.5169, 0.8825], ["Ge", 0.0932, 0.7598, 0.8845], ["Ge", 0.8158, 0.153, 0.6797], ["O", 0.8221, 0.1602, 0.6404], ["O", 0.3119, 0.6664, 0.9636], ["O", 0.8833, 0.7561, 0.7482], ["O", 0.8216, 0.1454, 0.9648], ["N", 0.1501, 0.2088, 0.8003], ["O", 0.392, 0.5444, 0.9174], ["Ta", 0.7639, 0.61, 0.8368], ["Ta", 0.7058, 0.0249, 0.9328], ["Ge", 0.1651, 0.677, 0.9472], ["O", 0.1667, 0.3471, 0.6364], ["N", 0.7997, 0.0791, 0.8129], ["O", 0.1593, 0.1827, 0.6769], ["Ta", 0.0856, 0.7418, 0.6846], ["O", 0.5419, 0.7926, 0.8039], ["Ge", 0.7408, 0.169, 0.8409], ["O", 0.0031, 0.9834, 0.9638], ["O", 0.5762, 0.5322, 0.8133], ["O", 0.1509, 0.8169, 0.6436], ["O", 0.5755, 0.6163, 0.7402], ["O", 0.3683, 0.7371, 0.7513], ["N", 0.4692, 0.2672, 0.6949], ["Ta", 0.5019, 0.658, 0.6644], ["O", 0.6831, 0.6715, 0.6871], ["N", 0.0535, 0.1458, 0.8536], ["O", 0.8596, 0.0779, 0.906], ["Ta", 0.4776, 0.1636, 0.809], ["N", 0.6581, 0.8164, 0.6413], ["N", 0.8852, 0.2987, 0.8649], ["N", 0.8492, 0.0087, 0.6907], ["O", 0.3565, 0.1918, 0.6409], ["O", 0.2474, 0.8595, 0.8625], ["O", 0.0455, 0.852, 0.9096], ["O", 0.8191, 0.639, 0.9646], ["Ge", 0.6334, 0.4695, 0.8992], ["N", 0.6677, 0.1725, 0.6947], ["O", 0.5443, 0.8762, 0.9097], ["N", 0.4351, 0.9769, 0.7909], ["O", 0.3479, 0.1758, 0.8361], ["Ta", 0.2879, 0.3162, 0.9319], ["Ge", 0.8526, 0.4492, 0.8753], ["O", 0.9738, 0.9844, 0.6369], ["N", 0.1536, 0.3581, 0.9018], ["O", 0.38, 0.0087, 0.909], ["Ta", 0.6265, 0.9822, 0.786], ["Ta", 0.4887, 0.1622, 0.9342], ["O", 0.0051, 0.8891, 0.6905], ["O", 0.4051, 0.0387, 0.7348], ["O", 0.1859, 0.3307, 0.9648], ["O", 0.1644, 0.1289, 0.9177], ["Ge", 0.033, 0.0652, 0.7015], ["N", 0.437, 0.2412, 0.7744], ["N", 0.7988, 0.4706, 0.9121], ["O", 0.8443, 0.6929, 0.639], ["O", 0.1628, 0.9682, 0.7718], ["O", 0.517, 0.0233, 0.9636], ["O", 0.1828, 0.8252, 0.7187], ["O", 0.6719, 0.1569, 0.7585], ["O", 0.4926, 0.0143, 0.6399], ["Ge", 0.9674, 0.0709, 0.8175], ["O", 0.1143, 0.7299, 0.777], ["O", 0.6629, 0.9072, 0.7513], ["N", 0.4722, 0.3221, 0.915], ["O", 0.491, 0.5041, 0.9634], ["Ge", 0.3445, 0.2974, 0.6743], ["O", 0.3473, 0.6539, 0.64], ["Ta", 0.5181, 0.6496, 0.8323], ["Ge", 0.1318, 0.9712, 0.9405], ["Ge", 0.2401, 0.2623, 0.8383], ["O", 0.68, 0.2575, 0.8148], ["O", 0.3316, 0.4624, 0.6825], ["Ge", 0.9918, 0.2193, 0.8835], ["O", 0.1145, 0.1487, 0.7347], ["O", 0.3905, 0.697, 0.8652], ["O", 0.9348, 0.8965, 0.8066], ["O", 0.6625, 0.1677, 0.919], ["O", 0.6726, 0.3368, 0.9651], ["O", 0.1718, 0.6224, 0.6867], ["N", 0.6548, 0.8309, 0.9587], ["Ge", 0.9822, 0.7883, 0.7826], ["Ta", 0.2336, 0.1653, 0.7675], ["N", 0.0038, 0.5132, 0.9623], ["Ta", 0.5822, 0.2125, 0.7306], ["Ta", 0.1337, 0.4509, 0.6668], ["N", 0.56, 0.0355, 0.8524], ["O", 0.6922, 0.4276, 0.7375]]}, "definitions": "The barrier for holes is the channel's valence edge less the insulator's, and that for electrons is the insulator's conduction edge less the channel's. By our own rule, the glass's valence edge passes over one filled level for every 20 anions, which in oxides usually puts it 0.2 to 0.7 eV under the highest, and with nitrogen can put it further. Its conduction edge passes over up to as many empty levels that are spread over fewer than ten atoms.", "run_times": ["r²SCAN and HSE06 on the channel's crystal (8 atoms): 8 s on 16 vCPUs (Intel Xeon).", "melt, quench and vibrations of the glass with PET-MAD, 6 runs (107 atoms): 2,219 to 2,381 s each on 4 vCPUs (AMD EPYC).", "r²SCAN relaxation of the glass in the DFT code, 6 runs (107 atoms): 186 to 744 s each on 16 vCPUs (AMD EPYC, Intel Xeon).", "levels of the glass in the DFT code, once with HSE06 and twice with dielectric-dependent PBE0, 6 runs (107 atoms): 331 to 685 s each on 16 vCPUs (AMD EPYC, Intel Xeon).", "melt and quench of the insulator on the channel with PET-MAD, 10 runs (279 atoms): 1,032 to 4,275 s each on 16 vCPUs (AMD EPYC, Intel Xeon).", "r²SCAN relaxation of the stack in the DFT code, 10 runs (375 atoms): 176 to 463 s each on 16 vCPUs (AMD EPYC, Intel Xeon)."]}